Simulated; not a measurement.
{"material": "amorphous Y₀.₆B₀.₄O₁.₂₉N₀.₁₄ on 4H-SiC", "family": "amorphous insulators on GaN and silicon carbide", "design": {"channel": "4H-SiC", "host": "Y", "guest": "B", "share": 0.4, "nitrogen": 0.1}, "what": "one periodic stack of amorphous Y₀.₆B₀.₄O₁.₂₉N₀.₁₄ and 4H-SiC(0001), with two interfaces", "formula": "Y26B17C120H24N7O66Si120", "method": "Quenched from the melt with the learned potential PET-MAD, and partly relaxed in r²SCAN with the channel's inner planes held. The barriers use this stack's line-up, HSE06 edges for the channel, and dielectric-dependent PBE0 edges for the vibrating glass. The channel is two mirrored halves, whose backs are capped with hydrogen and face each other across a gap.", "check_against_measurements": {"summary": "Barriers for holes were compared with 18 photoemission values from three groups, mostly of simple oxides on GaN. A change of insulator within one group's values was 0.63 eV off, against 1.03 eV for predicting no change, but among the metal oxides alone it was hardly better than predicting no change. Barriers for electrons failed the same check (1.6 eV off, no better than no change), and oxynitrides, the interface's own dipole and the other properties are unchecked.", "properties": {"barrier for holes": {"bar": "missed, with an error in a change of 0.63 eV, where 0.5 was allowed and predicting no change gives 1.03", "least_change_taken_as_resolved": "0.65 eV"}}, "failed": {"barrier for electrons": "an error in a change of 1.63 eV, against a bar of 0.50 and 1.60 for predicting no change"}}, "known_limit": "Against 12 measured cases on GaN and SiC, ten of this method's conduction edges were within about 0.8 eV, as often high as low. MgO's was about 3 eV too low, and that of an oxide of Al and Ti 1.5 eV too high. So a change in the barrier for electrons between insulators was no better than predicting none.", "caveats": ["By our own rule, a cell is partly crystallised if its cations' strongest Bragg peak is over half a perfect crystal's. Glassy ones have 0.15 to 0.4 of it, and some lie between.", "The hybrid's gaps of these glasses can miss those of real films by about 2 eV either way. Silica's is 9.9 eV against a measured 8.9 (Afanas'ev and Stesmans, 2000), and MgO's barriers on GaN are 2.3 eV for holes and 0.1 for electrons, against a measured 1.2 and 2.8 (Supardan and colleagues, 2019)."], "quench_ps": 13.8, "partly_crystallised": false, "strongest_bragg_peak_of_the_cations": 0.288, "barriers_ev": {"electrons": 0.705, "holes": 2.16}, "r2scan_gap_at_one_k_point_ev": 2.552, "largest_force_left_ev_angstrom": 0.039, "structure_from_learned_potential": {"lattice_angstrom": [[9.228, 5.328, 0.0], [-9.228, 5.328, 0.0], [0.0, 0.0, 45.152]], "sites_fractional": [["Si", 0.9988, 0.5081, 0.606], ["Si", 0.1677, 0.8406, 0.6058], ["Si", 0.0009, 0.0037, 0.6077], ["Si", 0.1689, 0.3382, 0.609], ["Si", 0.3342, 0.6728, 0.6078], ["Si", 0.3375, 0.169, 0.6069], ["Si", 0.5073, 0.5005, 0.6045], ["Si", 0.6633, 0.8319, 0.6079], ["Si", 0.4965, 0.9991, 0.6078], ["Si", 0.6663, 0.3358, 0.6036], ["Si", 0.8377, 0.6696, 0.6054], ["Si", 0.8329, 0.1692, 0.6089], ["C", 0.1672, 0.6704, 0.5929], ["C", 0.3352, 0.0035, 0.5922], ["C", 0.1689, 0.1712, 0.5941], ["C", 0.3375, 0.5038, 0.5947], ["C", 0.5, 0.8353, 0.5931], ["C", 0.5001, 0.3337, 0.591], ["C", 0.6703, 0.6696, 0.5927], ["C", 0.8321, 0.0022, 0.5943], ["C", 0.6666, 0.1671, 0.5939], ["C", 0.8333, 0.502, 0.5913], ["C", 0.0, 0.8379, 0.5924], ["C", 0.0007, 0.3379, 0.5949], ["Si", 0.167, 0.6673, 0.5512], ["Si", 0.3337, 0.0006, 0.551], ["Si", 0.1669, 0.1674, 0.5518], ["Si", 0.3338, 0.5005, 0.5517], ["Si", 0.4998, 0.8338, 0.5515], ["Si", 0.4994, 0.3329, 0.5501], ["Si", 0.6676, 0.6677, 0.5509], ["Si", 0.8329, 0.0005, 0.5519], ["Si", 0.6666, 0.1659, 0.5514], ["Si", 0.8336, 0.5004, 0.5501], ["Si", 0.9999, 0.8346, 0.5509], ["Si", 1.0, 0.3338, 0.5519], ["C", 0.1667, 0.5, 0.5374], ["C", 0.3333, 0.8333, 0.5374], ["C", 0.1667, 1.0, 0.5374], ["C", 0.3333, 0.3333, 0.5374], ["C", 0.5, 0.6667, 0.5374], ["C", 0.5, 0.1667, 0.5374], ["C", 0.6667, 0.5, 0.5374], ["C", 0.8333, 0.8333, 0.5374], ["C", 0.6667, 1.0, 0.5374], ["C", 0.8333, 0.3333, 0.5374], ["C", 0.0, 0.6667, 0.5374], ["C", 0.0, 0.1667, 0.5374], ["Si", 0.1667, 0.5, 0.4954], ["Si", 0.3333, 0.8333, 0.4954], ["Si", 0.1667, 1.0, 0.4954], ["Si", 0.3333, 0.3333, 0.4954], ["Si", 0.5, 0.6667, 0.4954], ["Si", 0.5, 0.1667, 0.4954], ["Si", 0.6667, 0.5, 0.4954], ["Si", 0.8333, 0.8333, 0.4954], ["Si", 0.6667, 1.0, 0.4954], ["Si", 0.8333, 0.3333, 0.4954], ["Si", 0.0, 0.6667, 0.4954], ["Si", 0.0, 0.1667, 0.4954], ["C", 0.1667, 0.6667, 0.4814], ["C", 0.3333, 0.0, 0.4814], ["C", 0.1667, 0.1667, 0.4814], ["C", 0.3333, 0.5, 0.4814], ["C", 0.5, 0.8333, 0.4814], ["C", 0.5, 0.3333, 0.4814], ["C", 0.6667, 0.6667, 0.4814], ["C", 0.8333, 0.0, 0.4814], ["C", 0.6667, 0.1667, 0.4814], ["C", 0.8333, 0.5, 0.4814], ["C", 0.0, 0.8333, 0.4814], ["C", 0.0, 0.3333, 0.4814], ["Si", 0.1667, 0.6667, 0.4396], ["Si", 0.3333, 0.0, 0.4396], ["Si", 0.1667, 0.1667, 0.4396], ["Si", 0.3333, 0.5, 0.4396], ["Si", 0.5, 0.8333, 0.4396], ["Si", 0.5, 0.3333, 0.4396], ["Si", 0.6667, 0.6667, 0.4396], ["Si", 0.8333, 0.0, 0.4396], ["Si", 0.6667, 0.1667, 0.4396], ["Si", 0.8333, 0.5, 0.4396], ["Si", 0.0, 0.8333, 0.4396], ["Si", 0.0, 0.3333, 0.4396], ["C", 1.0, 0.5, 0.4258], ["C", 0.1667, 0.8333, 0.4258], ["C", 0.0, 0.0, 0.4258], ["C", 0.1667, 0.3333, 0.4258], ["C", 0.3333, 0.6667, 0.4258], ["C", 0.3333, 0.1667, 0.4258], ["C", 0.5, 0.5, 0.4258], ["C", 0.6667, 0.8333, 0.4258], ["C", 0.5, 1.0, 0.4258], ["C", 0.6667, 0.3333, 0.4258], ["C", 0.8333, 0.6667, 0.4258], ["C", 0.8333, 0.1667, 0.4258], ["Si", 1.0, 0.5, 0.3839], ["Si", 0.1667, 0.8333, 0.3839], ["Si", 0.0, 0.0, 0.3839], ["Si", 0.1667, 0.3333, 0.3839], ["Si", 0.3333, 0.6667, 0.3839], ["Si", 0.3333, 0.1667, 0.3839], ["Si", 0.5, 0.5, 0.3839], ["Si", 0.6667, 0.8333, 0.3839], ["Si", 0.5, 1.0, 0.3839], ["Si", 0.6667, 0.3333, 0.3839], ["Si", 0.8333, 0.6667, 0.3839], ["Si", 0.8333, 0.1667, 0.3839], ["C", 0.1667, 0.6667, 0.3699], ["C", 0.3333, 0.0, 0.3699], ["C", 0.1667, 0.1667, 0.3699], ["C", 0.3333, 0.5, 0.3699], ["C", 0.5, 0.8333, 0.3699], ["C", 0.5, 0.3333, 0.3699], ["C", 0.6667, 0.6667, 0.3699], ["C", 0.8333, 0.0, 0.3699], ["C", 0.6667, 0.1667, 0.3699], ["C", 0.8333, 0.5, 0.3699], ["C", 0.0, 0.8333, 0.3699], ["C", 0.0, 0.3333, 0.3699], ["H", 0.1667, 0.6667, 0.3462], ["H", 0.3333, 0.0, 0.3462], ["H", 0.1667, 0.1667, 0.3462], ["H", 0.3333, 0.5, 0.3462], ["H", 0.5, 0.8333, 0.3462], ["H", 0.5, 0.3333, 0.3462], ["H", 0.6667, 0.6667, 0.3462], ["H", 0.8333, 0.0, 0.3462], ["H", 0.6667, 0.1667, 0.3462], ["H", 0.8333, 0.5, 0.3462], ["H", 0.0, 0.8333, 0.3462], ["H", 0.0, 0.3333, 0.3462], ["Si", 0.9985, 0.4942, 0.0009], ["Si", 0.1665, 0.8316, 0.9988], ["Si", 0.0037, 0.0017, 0.0014], ["Si", 0.1658, 0.3255, 0.0004], ["Si", 0.3347, 0.6676, 0.9995], ["Si", 0.3396, 0.1743, 0.0018], ["Si", 0.5034, 0.5043, 0.9992], ["Si", 0.674, 0.8405, 0.9988], ["Si", 0.5025, 0.0029, 0.9987], ["Si", 0.6676, 0.335, 0.9992], ["Si", 0.8362, 0.6687, 0.9976], ["Si", 0.8365, 0.1696, 0.0002], ["C", 0.1661, 0.6651, 0.0129], ["C", 0.3337, 0.0004, 0.0128], ["C", 0.1703, 0.1668, 0.0156], ["C", 0.3327, 0.4986, 0.0127], ["C", 0.5027, 0.835, 0.0127], ["C", 0.5048, 0.3397, 0.0145], ["C", 0.6703, 0.6706, 0.0126], ["C", 0.8361, 0.0029, 0.0142], ["C", 0.6671, 0.1676, 0.0138], ["C", 0.8356, 0.5018, 0.0132], ["C", 0.0012, 0.8321, 0.0133], ["C", 0.0041, 0.3332, 0.0146], ["Si", 0.1663, 0.6664, 0.0555], ["Si", 0.3333, 0.9999, 0.0553], ["Si", 0.1672, 0.1669, 0.0566], ["Si", 0.3331, 0.4995, 0.0553], ["Si", 0.501, 0.8339, 0.0552], ["Si", 0.5012, 0.3349, 0.0559], ["Si", 0.6675, 0.6674, 0.055], ["Si", 0.8332, 0.0002, 0.0557], ["Si", 0.6663, 0.1666, 0.0554], ["Si", 0.8335, 0.5005, 0.0553], ["Si", 0.0, 0.8325, 0.0554], ["Si", 0.0008, 0.3333, 0.0561], ["C", 0.1667, 0.5, 0.0696], ["C", 0.3333, 0.8333, 0.0696], ["C", 0.1667, 1.0, 0.0696], ["C", 0.3333, 0.3333, 0.0696], ["C", 0.5, 0.6667, 0.0696], ["C", 0.5, 0.1667, 0.0696], ["C", 0.6667, 0.5, 0.0696], ["C", 0.8333, 0.8333, 0.0696], ["C", 0.6667, 1.0, 0.0696], ["C", 0.8333, 0.3333, 0.0696], ["C", 0.0, 0.6667, 0.0696], ["C", 0.0, 0.1667, 0.0696], ["Si", 0.1667, 0.5, 0.1115], ["Si", 0.3333, 0.8333, 0.1115], ["Si", 0.1667, 1.0, 0.1115], ["Si", 0.3333, 0.3333, 0.1115], ["Si", 0.5, 0.6667, 0.1115], ["Si", 0.5, 0.1667, 0.1115], ["Si", 0.6667, 0.5, 0.1115], ["Si", 0.8333, 0.8333, 0.1115], ["Si", 0.6667, 1.0, 0.1115], ["Si", 0.8333, 0.3333, 0.1115], ["Si", 0.0, 0.6667, 0.1115], ["Si", 0.0, 0.1667, 0.1115], ["C", 0.1667, 0.6667, 0.1255], ["C", 0.3333, 0.0, 0.1255], ["C", 0.1667, 0.1667, 0.1255], ["C", 0.3333, 0.5, 0.1255], ["C", 0.5, 0.8333, 0.1255], ["C", 0.5, 0.3333, 0.1255], ["C", 0.6667, 0.6667, 0.1255], ["C", 0.8333, 0.0, 0.1255], ["C", 0.6667, 0.1667, 0.1255], ["C", 0.8333, 0.5, 0.1255], ["C", 0.0, 0.8333, 0.1255], ["C", 0.0, 0.3333, 0.1255], ["Si", 0.1667, 0.6667, 0.1673], ["Si", 0.3333, 0.0, 0.1673], ["Si", 0.1667, 0.1667, 0.1673], ["Si", 0.3333, 0.5, 0.1673], ["Si", 0.5, 0.8333, 0.1673], ["Si", 0.5, 0.3333, 0.1673], ["Si", 0.6667, 0.6667, 0.1673], ["Si", 0.8333, 0.0, 0.1673], ["Si", 0.6667, 0.1667, 0.1673], ["Si", 0.8333, 0.5, 0.1673], ["Si", 0.0, 0.8333, 0.1673], ["Si", 0.0, 0.3333, 0.1673], ["C", 1.0, 0.5, 0.1811], ["C", 0.1667, 0.8333, 0.1811], ["C", 0.0, 0.0, 0.1811], ["C", 0.1667, 0.3333, 0.1811], ["C", 0.3333, 0.6667, 0.1811], ["C", 0.3333, 0.1667, 0.1811], ["C", 0.5, 0.5, 0.1811], ["C", 0.6667, 0.8333, 0.1811], ["C", 0.5, 1.0, 0.1811], ["C", 0.6667, 0.3333, 0.1811], ["C", 0.8333, 0.6667, 0.1811], ["C", 0.8333, 0.1667, 0.1811], ["Si", 1.0, 0.5, 0.2231], ["Si", 0.1667, 0.8333, 0.2231], ["Si", 0.0, 0.0, 0.2231], ["Si", 0.1667, 0.3333, 0.2231], ["Si", 0.3333, 0.6667, 0.2231], ["Si", 0.3333, 0.1667, 0.2231], ["Si", 0.5, 0.5, 0.2231], ["Si", 0.6667, 0.8333, 0.2231], ["Si", 0.5, 1.0, 0.2231], ["Si", 0.6667, 0.3333, 0.2231], ["Si", 0.8333, 0.6667, 0.2231], ["Si", 0.8333, 0.1667, 0.2231], ["C", 0.1667, 0.6667, 0.237], ["C", 0.3333, 0.0, 0.237], ["C", 0.1667, 0.1667, 0.237], ["C", 0.3333, 0.5, 0.237], ["C", 0.5, 0.8333, 0.237], ["C", 0.5, 0.3333, 0.237], ["C", 0.6667, 0.6667, 0.237], ["C", 0.8333, 0.0, 0.237], ["C", 0.6667, 0.1667, 0.237], ["C", 0.8333, 0.5, 0.237], ["C", 0.0, 0.8333, 0.237], ["C", 0.0, 0.3333, 0.237], ["H", 0.1667, 0.6667, 0.2607], ["H", 0.3333, 0.0, 0.2607], ["H", 0.1667, 0.1667, 0.2607], ["H", 0.3333, 0.5, 0.2607], ["H", 0.5, 0.8333, 0.2607], ["H", 0.5, 0.3333, 0.2607], ["H", 0.6667, 0.6667, 0.2607], ["H", 0.8333, 0.0, 0.2607], ["H", 0.6667, 0.1667, 0.2607], ["H", 0.8333, 0.5, 0.2607], ["H", 0.0, 0.8333, 0.2607], ["H", 0.0, 0.3333, 0.2607], ["B", 0.6056, 0.4286, 0.6556], ["Y", 0.2611, 0.8064, 0.6768], ["Y", 0.8089, 0.9391, 0.8578], ["O", 0.2078, 0.5652, 0.6946], ["B", 0.554, 0.3822, 0.8783], ["O", 0.4932, 0.9449, 0.7051], ["Y", 0.5319, 0.8797, 0.8023], ["Y", 0.764, 0.4908, 0.9273], ["B", 0.9417, 0.6256, 0.658], ["Y", 0.0146, 0.2435, 0.7445], ["O", 0.3533, 0.196, 0.9657], ["O", 0.3313, 0.3496, 0.6942], ["O", 0.8341, 0.1747, 0.6458], ["O", 0.187, 0.4482, 0.8564], ["O", 0.8017, 0.9892, 0.9038], ["N", 0.7794, 0.4326, 0.7604], ["Y", 0.9945, 0.3561, 0.6753], ["O", 0.8368, 0.1765, 0.8429], ["O", 0.6396, 0.4032, 0.8052], ["O", 0.4975, 0.0076, 0.9621], ["O", 0.6272, 0.2001, 0.8441], ["O", 0.6539, 0.817, 0.6437], ["O", 0.3568, 0.1791, 0.6428], ["O", 0.6062, 0.2378, 0.7264], ["Y", 0.4908, 0.3808, 0.7269], ["O", 0.9569, 0.8736, 0.8783], ["B", 0.751, 0.3314, 0.7355], ["O", 0.7389, 0.8795, 0.7952], ["Y", 0.7631, 0.2826, 0.802], ["O", 0.9368, 0.0227, 0.7641], ["O", 0.8609, 0.3185, 0.7214], ["O", 0.7062, 0.9373, 0.718], ["O", 0.1588, 0.2888, 0.9631], ["Y", 0.405, 0.5555, 0.6744], ["Y", 0.3946, 0.0087, 0.746], ["O", 0.3323, 0.6679, 0.9632], ["B", 0.304, 0.2709, 0.7765], ["O", 0.0065, 0.1762, 0.6972], ["Y", 0.1903, 0.1445, 0.676], ["O", 0.4799, 0.0591, 0.9019], ["O", 0.3316, 0.6793, 0.6439], ["B", 0.417, 0.9126, 0.8989], ["N", 0.2944, 0.5196, 0.909], ["B", 0.9332, 0.7369, 0.706], ["O", 0.6825, 0.6639, 0.9081], ["O", 0.6846, 0.854, 0.962], ["O", 0.6077, 0.9651, 0.8473], ["B", 0.6871, 0.1146, 0.8475], ["O", 0.4217, 0.647, 0.8028], ["O", 0.1726, 0.8222, 0.9618], ["B", 0.2405, 0.4828, 0.8823], ["B", 0.1062, 0.1446, 0.9503], ["B", 0.8853, 0.9818, 0.7925], ["N", 0.0197, 0.0136, 0.9643], ["B", 0.1866, 0.8377, 0.8097], ["O", 0.2647, 0.8341, 0.8982], ["Y", 0.4221, 0.1702, 0.8202], ["O", 0.1697, 0.3489, 0.6455], ["O", 0.9843, 0.5266, 0.6432], ["N", 0.3005, 0.3019, 0.8068], ["O", 0.4567, 0.3355, 0.8562], ["O", 0.8637, 0.8129, 0.6979], ["B", 0.1884, 0.6103, 0.7217], ["O", 0.2516, 0.9386, 0.8318], ["Y", 0.6852, 0.0777, 0.9271], ["Y", 0.7521, 0.7817, 0.7434], ["O", 0.4862, 0.9958, 0.6438], ["Y", 0.5167, 0.5194, 0.8202], ["O", 0.4973, 0.5135, 0.9626], ["Y", 0.0709, 0.7717, 0.867], ["O", 0.2479, 0.8518, 0.7822], ["O", 0.6684, 0.3437, 0.9638], ["O", 0.6096, 0.4161, 0.6847], ["Y", 0.3216, 0.0243, 0.9379], ["O", 0.9866, 0.4694, 0.9631], ["N", 0.6064, 0.5458, 0.7675], ["O", 0.9763, 0.3132, 0.7884], ["O", 0.3173, 0.0516, 0.6998], ["O", 0.0553, 0.711, 0.8148], ["N", 0.8468, 0.1922, 0.9632], ["Y", 0.1549, 0.6378, 0.9313], ["O", 0.2162, 0.7472, 0.727], ["Y", 0.8902, 0.8726, 0.9268], ["O", 0.9691, 0.0332, 0.8176], ["Y", 0.3856, 0.5823, 0.7577], ["O", 0.1475, 0.5182, 0.7459], ["B", 0.8918, 0.3251, 0.9495], ["O", 0.1641, 0.8481, 0.641], ["O", 0.5562, 0.0915, 0.7875], ["Y", 0.0832, 0.2711, 0.8236], ["O", 0.8385, 0.6737, 0.9611], ["O", 0.2618, 0.3326, 0.7535], ["O", 0.0032, 0.0112, 0.6438], ["O", 0.1604, 0.1414, 0.9223], ["O", 0.9404, 0.735, 0.7374], ["B", 0.5693, 0.9059, 0.724], ["Y", 0.5305, 0.1565, 0.6772], ["O", 0.6576, 0.3488, 0.6403], ["Y", 0.5137, 0.6996, 0.9335], ["O", 0.3669, 0.1902, 0.7665], ["B", 0.6742, 0.4643, 0.7765], ["O", 0.9823, 0.6345, 0.9054], ["O", 0.5045, 0.8422, 0.7512], ["O", 0.8489, 0.3308, 0.9211], ["O", 0.4945, 0.8477, 0.905], ["O", 0.517, 0.6199, 0.7173], ["O", 0.6945, 0.5074, 0.8727], ["N", 0.9865, 0.6649, 0.6872], ["O", 0.6511, 0.6935, 0.8556], ["B", 0.6804, 0.6305, 0.8787], ["O", 0.5274, 0.343, 0.9071], ["Y", 0.8177, 0.9674, 0.6738], ["Y", 0.3509, 0.3528, 0.9307], ["Y", 0.0351, 0.6409, 0.7648], ["O", 0.5343, 0.4928, 0.6415], ["O", 0.8491, 0.6554, 0.6417]]}, "structure_after_r2scan": {"lattice_angstrom": [[9.228, 5.328, 0.0], [-9.228, 5.328, 0.0], [0.0, 0.0, 45.152]], "sites_fractional": [["Si", 0.998, 0.5056, 0.606], ["Si", 0.1664, 0.8381, 0.6062], ["Si", 0.9997, 0.001, 0.6077], ["Si", 0.1676, 0.3351, 0.609], ["Si", 0.3332, 0.6693, 0.6076], ["Si", 0.3365, 0.1668, 0.6069], ["Si", 0.5061, 0.4983, 0.6045], ["Si", 0.6621, 0.8294, 0.608], ["Si", 0.4946, 0.996, 0.6078], ["Si", 0.6655, 0.3339, 0.6039], ["Si", 0.8364, 0.6669, 0.6056], ["Si", 0.831, 0.1667, 0.6093], ["C", 0.1666, 0.6685, 0.593], ["C", 0.3336, 0.0011, 0.5923], ["C", 0.1678, 0.1687, 0.5942], ["C", 0.3362, 0.501, 0.5946], ["C", 0.499, 0.833, 0.5932], ["C", 0.4995, 0.3319, 0.5911], ["C", 0.6693, 0.6674, 0.5929], ["C", 0.8311, 0.0003, 0.5945], ["C", 0.6651, 0.1651, 0.5942], ["C", 0.8323, 0.4996, 0.5914], ["C", 0.999, 0.8354, 0.5926], ["C", 0.9996, 0.3356, 0.5951], ["Si", 0.1669, 0.6672, 0.5512], ["Si", 0.3334, 0.0001, 0.5511], ["Si", 0.1669, 0.1669, 0.5518], ["Si", 0.3337, 0.5, 0.5517], ["Si", 0.4997, 0.8334, 0.5515], ["Si", 0.4993, 0.3325, 0.5502], ["Si", 0.6675, 0.6673, 0.551], ["Si", 0.8326, 0.0001, 0.552], ["Si", 0.6663, 0.1656, 0.5516], ["Si", 0.8333, 0.5, 0.5503], ["Si", 0.9997, 0.834, 0.5511], ["Si", 0.9997, 0.3334, 0.552], ["C", 0.1667, 0.5, 0.5374], ["C", 0.3333, 0.8333, 0.5374], ["C", 0.1667, 1.0, 0.5374], ["C", 0.3333, 0.3333, 0.5374], ["C", 0.5, 0.6667, 0.5374], ["C", 0.5, 0.1667, 0.5374], ["C", 0.6667, 0.5, 0.5374], ["C", 0.8333, 0.8333, 0.5374], ["C", 0.6667, 1.0, 0.5374], ["C", 0.8333, 0.3333, 0.5374], ["C", 0.0, 0.6667, 0.5374], ["C", 0.0, 0.1667, 0.5374], ["Si", 0.1667, 0.5, 0.4954], ["Si", 0.3333, 0.8333, 0.4954], ["Si", 0.1667, 1.0, 0.4954], ["Si", 0.3333, 0.3333, 0.4954], ["Si", 0.5, 0.6667, 0.4954], ["Si", 0.5, 0.1667, 0.4954], ["Si", 0.6667, 0.5, 0.4954], ["Si", 0.8333, 0.8333, 0.4954], ["Si", 0.6667, 1.0, 0.4954], ["Si", 0.8333, 0.3333, 0.4954], ["Si", 0.0, 0.6667, 0.4954], ["Si", 0.0, 0.1667, 0.4954], ["C", 0.1667, 0.6667, 0.4814], ["C", 0.3333, 0.0, 0.4814], ["C", 0.1667, 0.1667, 0.4814], ["C", 0.3333, 0.5, 0.4814], ["C", 0.5, 0.8333, 0.4814], ["C", 0.5, 0.3333, 0.4814], ["C", 0.6667, 0.6667, 0.4814], ["C", 0.8333, 0.0, 0.4814], ["C", 0.6667, 0.1667, 0.4814], ["C", 0.8333, 0.5, 0.4814], ["C", 0.0, 0.8333, 0.4814], ["C", 0.0, 0.3333, 0.4814], ["Si", 0.1667, 0.6667, 0.4396], ["Si", 0.3333, 0.0, 0.4396], ["Si", 0.1667, 0.1667, 0.4396], ["Si", 0.3333, 0.5, 0.4396], ["Si", 0.5, 0.8333, 0.4396], ["Si", 0.5, 0.3333, 0.4396], ["Si", 0.6667, 0.6667, 0.4396], ["Si", 0.8333, 0.0, 0.4396], ["Si", 0.6667, 0.1667, 0.4396], ["Si", 0.8333, 0.5, 0.4396], ["Si", 0.0, 0.8333, 0.4396], ["Si", 0.0, 0.3333, 0.4396], ["C", 1.0, 0.5, 0.4258], ["C", 0.1667, 0.8333, 0.4258], ["C", 0.0, 0.0, 0.4258], ["C", 0.1667, 0.3333, 0.4258], ["C", 0.3333, 0.6667, 0.4258], ["C", 0.3333, 0.1667, 0.4258], ["C", 0.5, 0.5, 0.4258], ["C", 0.6667, 0.8333, 0.4258], ["C", 0.5, 1.0, 0.4258], ["C", 0.6667, 0.3333, 0.4258], ["C", 0.8333, 0.6667, 0.4258], ["C", 0.8333, 0.1667, 0.4258], ["Si", 1.0, 0.5, 0.3839], ["Si", 0.1667, 0.8333, 0.3839], ["Si", 0.0, 0.0, 0.3839], ["Si", 0.1667, 0.3333, 0.3839], ["Si", 0.3333, 0.6667, 0.3839], ["Si", 0.3333, 0.1667, 0.3839], ["Si", 0.5, 0.5, 0.3839], ["Si", 0.6667, 0.8333, 0.3839], ["Si", 0.5, 1.0, 0.3839], ["Si", 0.6667, 0.3333, 0.3839], ["Si", 0.8333, 0.6667, 0.3839], ["Si", 0.8333, 0.1667, 0.3839], ["C", 0.1667, 0.6667, 0.3699], ["C", 0.3333, 0.0, 0.3699], ["C", 0.1667, 0.1667, 0.3699], ["C", 0.3333, 0.5, 0.3699], ["C", 0.5, 0.8333, 0.3699], ["C", 0.5, 0.3333, 0.3699], ["C", 0.6667, 0.6667, 0.3699], ["C", 0.8333, 0.0, 0.3699], ["C", 0.6667, 0.1667, 0.3699], ["C", 0.8333, 0.5, 0.3699], ["C", 0.0, 0.8333, 0.3699], ["C", 0.0, 0.3333, 0.3699], ["H", 0.1667, 0.6667, 0.3462], ["H", 0.3333, 0.0, 0.3462], ["H", 0.1667, 0.1667, 0.3462], ["H", 0.3333, 0.5, 0.3462], ["H", 0.5, 0.8333, 0.3462], ["H", 0.5, 0.3333, 0.3462], ["H", 0.6667, 0.6667, 0.3462], ["H", 0.8333, 0.0, 0.3462], ["H", 0.6667, 0.1667, 0.3462], ["H", 0.8333, 0.5, 0.3462], ["H", 0.0, 0.8333, 0.3462], ["H", 0.0, 0.3333, 0.3462], ["Si", 0.9959, 0.4921, 0.001], ["Si", 0.1658, 0.8317, 0.9985], ["Si", 0.9988, 0.9983, 0.0014], ["Si", 0.1625, 0.3226, 0.0008], ["Si", 0.3331, 0.6653, 0.9996], ["Si", 0.3359, 0.1707, 0.0019], ["Si", 0.5002, 0.5006, 0.9995], ["Si", 0.6698, 0.8376, 0.9994], ["Si", 0.5011, 0.001, 0.9991], ["Si", 0.6648, 0.3318, 0.9999], ["Si", 0.8333, 0.6657, 0.998], ["Si", 0.8341, 0.1672, 0.0008], ["C", 0.1643, 0.6637, 0.0125], ["C", 0.3327, 0.9989, 0.013], ["C", 0.1668, 0.1636, 0.0157], ["C", 0.3302, 0.4961, 0.0128], ["C", 0.4998, 0.8329, 0.0131], ["C", 0.5018, 0.3365, 0.0146], ["C", 0.6675, 0.6679, 0.0127], ["C", 0.8328, 0.0001, 0.0146], ["C", 0.6653, 0.1655, 0.0142], ["C", 0.8333, 0.4995, 0.0134], ["C", 0.9994, 0.8301, 0.0132], ["C", 0.0021, 0.3317, 0.0148], ["Si", 0.1659, 0.6661, 0.0553], ["Si", 0.333, 0.9996, 0.0554], ["Si", 0.1667, 0.1662, 0.0565], ["Si", 0.3325, 0.4989, 0.0553], ["Si", 0.5003, 0.8336, 0.0553], ["Si", 0.5006, 0.3343, 0.0559], ["Si", 0.6671, 0.6669, 0.0551], ["Si", 0.8326, 0.9998, 0.0559], ["Si", 0.6659, 0.166, 0.0556], ["Si", 0.8332, 0.5002, 0.0554], ["Si", 0.9998, 0.8323, 0.0553], ["Si", 0.0006, 0.3331, 0.0562], ["C", 0.1667, 0.5, 0.0696], ["C", 0.3333, 0.8333, 0.0696], ["C", 0.1667, 1.0, 0.0696], ["C", 0.3333, 0.3333, 0.0696], ["C", 0.5, 0.6667, 0.0696], ["C", 0.5, 0.1667, 0.0696], ["C", 0.6667, 0.5, 0.0696], ["C", 0.8333, 0.8333, 0.0696], ["C", 0.6667, 1.0, 0.0696], ["C", 0.8333, 0.3333, 0.0696], ["C", 0.0, 0.6667, 0.0696], ["C", 0.0, 0.1667, 0.0696], ["Si", 0.1667, 0.5, 0.1115], ["Si", 0.3333, 0.8333, 0.1115], ["Si", 0.1667, 1.0, 0.1115], ["Si", 0.3333, 0.3333, 0.1115], ["Si", 0.5, 0.6667, 0.1115], ["Si", 0.5, 0.1667, 0.1115], ["Si", 0.6667, 0.5, 0.1115], ["Si", 0.8333, 0.8333, 0.1115], ["Si", 0.6667, 1.0, 0.1115], ["Si", 0.8333, 0.3333, 0.1115], ["Si", 0.0, 0.6667, 0.1115], ["Si", 0.0, 0.1667, 0.1115], ["C", 0.1667, 0.6667, 0.1255], ["C", 0.3333, 0.0, 0.1255], ["C", 0.1667, 0.1667, 0.1255], ["C", 0.3333, 0.5, 0.1255], ["C", 0.5, 0.8333, 0.1255], ["C", 0.5, 0.3333, 0.1255], ["C", 0.6667, 0.6667, 0.1255], ["C", 0.8333, 0.0, 0.1255], ["C", 0.6667, 0.1667, 0.1255], ["C", 0.8333, 0.5, 0.1255], ["C", 0.0, 0.8333, 0.1255], ["C", 0.0, 0.3333, 0.1255], ["Si", 0.1667, 0.6667, 0.1673], ["Si", 0.3333, 0.0, 0.1673], ["Si", 0.1667, 0.1667, 0.1673], ["Si", 0.3333, 0.5, 0.1673], ["Si", 0.5, 0.8333, 0.1673], ["Si", 0.5, 0.3333, 0.1673], ["Si", 0.6667, 0.6667, 0.1673], ["Si", 0.8333, 0.0, 0.1673], ["Si", 0.6667, 0.1667, 0.1673], ["Si", 0.8333, 0.5, 0.1673], ["Si", 0.0, 0.8333, 0.1673], ["Si", 0.0, 0.3333, 0.1673], ["C", 1.0, 0.5, 0.1811], ["C", 0.1667, 0.8333, 0.1811], ["C", 0.0, 0.0, 0.1811], ["C", 0.1667, 0.3333, 0.1811], ["C", 0.3333, 0.6667, 0.1811], ["C", 0.3333, 0.1667, 0.1811], ["C", 0.5, 0.5, 0.1811], ["C", 0.6667, 0.8333, 0.1811], ["C", 0.5, 1.0, 0.1811], ["C", 0.6667, 0.3333, 0.1811], ["C", 0.8333, 0.6667, 0.1811], ["C", 0.8333, 0.1667, 0.1811], ["Si", 1.0, 0.5, 0.2231], ["Si", 0.1667, 0.8333, 0.2231], ["Si", 0.0, 0.0, 0.2231], ["Si", 0.1667, 0.3333, 0.2231], ["Si", 0.3333, 0.6667, 0.2231], ["Si", 0.3333, 0.1667, 0.2231], ["Si", 0.5, 0.5, 0.2231], ["Si", 0.6667, 0.8333, 0.2231], ["Si", 0.5, 1.0, 0.2231], ["Si", 0.6667, 0.3333, 0.2231], ["Si", 0.8333, 0.6667, 0.2231], ["Si", 0.8333, 0.1667, 0.2231], ["C", 0.1667, 0.6667, 0.237], ["C", 0.3333, 0.0, 0.237], ["C", 0.1667, 0.1667, 0.237], ["C", 0.3333, 0.5, 0.237], ["C", 0.5, 0.8333, 0.237], ["C", 0.5, 0.3333, 0.237], ["C", 0.6667, 0.6667, 0.237], ["C", 0.8333, 0.0, 0.237], ["C", 0.6667, 0.1667, 0.237], ["C", 0.8333, 0.5, 0.237], ["C", 0.0, 0.8333, 0.237], ["C", 0.0, 0.3333, 0.237], ["H", 0.1667, 0.6667, 0.2607], ["H", 0.3333, 0.0, 0.2607], ["H", 0.1667, 0.1667, 0.2607], ["H", 0.3333, 0.5, 0.2607], ["H", 0.5, 0.8333, 0.2607], ["H", 0.5, 0.3333, 0.2607], ["H", 0.6667, 0.6667, 0.2607], ["H", 0.8333, 0.0, 0.2607], ["H", 0.6667, 0.1667, 0.2607], ["H", 0.8333, 0.5, 0.2607], ["H", 0.0, 0.8333, 0.2607], ["H", 0.0, 0.3333, 0.2607], ["B", 0.5943, 0.4165, 0.6558], ["Y", 0.2591, 0.7885, 0.6751], ["Y", 0.7943, 0.9101, 0.8588], ["O", 0.2082, 0.5623, 0.6949], ["B", 0.5375, 0.3512, 0.88], ["O", 0.4794, 0.9307, 0.7043], ["Y", 0.5148, 0.8521, 0.8007], ["Y", 0.7581, 0.4793, 0.9281], ["B", 0.9371, 0.6177, 0.658], ["Y", 0.006, 0.2264, 0.7446], ["O", 0.3451, 0.1886, 0.9659], ["O", 0.3123, 0.35, 0.6967], ["O", 0.8303, 0.1711, 0.6463], ["O", 0.1763, 0.4235, 0.8572], ["O", 0.7937, 0.963, 0.9046], ["N", 0.7714, 0.4134, 0.7614], ["Y", 0.9943, 0.3507, 0.6754], ["O", 0.8275, 0.1518, 0.8451], ["O", 0.623, 0.3762, 0.805], ["O", 0.4992, 0.0057, 0.9624], ["O", 0.6183, 0.1744, 0.8435], ["O", 0.6516, 0.8127, 0.6438], ["O", 0.3557, 0.1765, 0.643], ["O", 0.6058, 0.223, 0.7266], ["Y", 0.4586, 0.3317, 0.7268], ["O", 0.9596, 0.8655, 0.8772], ["B", 0.7485, 0.319, 0.7358], ["O", 0.721, 0.8462, 0.7918], ["Y", 0.752, 0.2604, 0.8019], ["O", 0.9235, 0.0058, 0.7634], ["O", 0.8613, 0.3114, 0.7216], ["O", 0.6955, 0.9258, 0.717], ["O", 0.1516, 0.2829, 0.9635], ["Y", 0.408, 0.5524, 0.6747], ["Y", 0.3856, 0.9879, 0.7466], ["O", 0.3333, 0.6657, 0.9632], ["B", 0.2859, 0.24, 0.7785], ["O", 0.0003, 0.1671, 0.6969], ["Y", 0.1881, 0.1472, 0.6751], ["O", 0.4892, 0.0498, 0.9012], ["O", 0.3287, 0.6696, 0.6438], ["B", 0.4177, 0.9028, 0.8982], ["N", 0.2874, 0.5129, 0.9093], ["B", 0.9265, 0.724, 0.7061], ["O", 0.6801, 0.6465, 0.9078], ["O", 0.6758, 0.8501, 0.9627], ["O", 0.5979, 0.9384, 0.8452], ["B", 0.6773, 0.0879, 0.847], ["O", 0.409, 0.6194, 0.8009], ["O", 0.1755, 0.828, 0.9614], ["B", 0.2315, 0.4679, 0.8828], ["B", 0.0955, 0.1374, 0.9504], ["B", 0.8664, 0.9556, 0.7911], ["N", 0.0072, 0.0072, 0.9643], ["B", 0.1827, 0.8113, 0.8102], ["O", 0.2649, 0.8317, 0.8981], ["Y", 0.4126, 0.1451, 0.8207], ["O", 0.1682, 0.3413, 0.6456], ["O", 0.9843, 0.5227, 0.6432], ["N", 0.2841, 0.2705, 0.8087], ["O", 0.4444, 0.3063, 0.8572], ["O", 0.8647, 0.8074, 0.6981], ["B", 0.1854, 0.6061, 0.7219], ["O", 0.2502, 0.9113, 0.8323], ["Y", 0.6888, 0.0639, 0.9282], ["Y", 0.7363, 0.7606, 0.7418], ["O", 0.4806, 0.9874, 0.6439], ["Y", 0.4974, 0.4892, 0.8197], ["O", 0.4929, 0.5062, 0.9629], ["Y", 0.0685, 0.7586, 0.8669], ["O", 0.2478, 0.8222, 0.7833], ["O", 0.6641, 0.3365, 0.9644], ["O", 0.5869, 0.3967, 0.685], ["Y", 0.3348, 0.0297, 0.9368], ["O", 0.9835, 0.466, 0.963], ["N", 0.5828, 0.5103, 0.7661], ["O", 0.9659, 0.2907, 0.789], ["O", 0.3314, 0.0854, 0.7036], ["O", 0.0465, 0.691, 0.8149], ["N", 0.845, 0.1888, 0.9639], ["Y", 0.157, 0.639, 0.9322], ["O", 0.2053, 0.741, 0.7265], ["Y", 0.9008, 0.8578, 0.9266], ["O", 0.9434, 0.0038, 0.817], ["Y", 0.378, 0.5561, 0.7557], ["O", 0.1459, 0.5122, 0.7459], ["B", 0.8893, 0.3197, 0.9496], ["O", 0.1615, 0.8431, 0.6417], ["O", 0.5476, 0.0692, 0.7868], ["Y", 0.0668, 0.243, 0.8249], ["O", 0.8347, 0.6672, 0.9614], ["O", 0.2469, 0.304, 0.7554], ["O", 0.0014, 0.0074, 0.6438], ["O", 0.1509, 0.1341, 0.9225], ["O", 0.9256, 0.7143, 0.7376], ["B", 0.5572, 0.8898, 0.7228], ["Y", 0.5296, 0.1492, 0.6771], ["O", 0.6558, 0.3447, 0.641], ["Y", 0.5163, 0.6923, 0.9337], ["O", 0.3474, 0.1569, 0.7686], ["B", 0.6581, 0.438, 0.776], ["O", 0.9786, 0.6365, 0.9072], ["O", 0.4909, 0.8246, 0.7497], ["O", 0.8443, 0.322, 0.9213], ["O", 0.4885, 0.8314, 0.9045], ["O", 0.5188, 0.6237, 0.7166], ["O", 0.6805, 0.4749, 0.8753], ["N", 0.9781, 0.6504, 0.6875], ["O", 0.6434, 0.6616, 0.8552], ["B", 0.6706, 0.6018, 0.8791], ["O", 0.5069, 0.3139, 0.909], ["Y", 0.816, 0.9596, 0.6738], ["Y", 0.34, 0.3455, 0.9316], ["Y", 0.0221, 0.621, 0.7648], ["O", 0.5303, 0.4873, 0.6417], ["O", 0.847, 0.6513, 0.6419]]}, "definitions": "The barrier for holes is the channel's valence edge less the insulator's, and that for electrons is the insulator's conduction edge less the channel's. By our own rule, the glass's valence edge passes over one filled level for every 20 anions, which in oxides usually puts it 0.2 to 0.7 eV under the highest, and with nitrogen can put it further. Its conduction edge passes over up to as many empty levels that are spread over fewer than ten atoms.", "run_times": ["r²SCAN and HSE06 on the channel's crystal (8 atoms): 8 s on 16 vCPUs (Intel Xeon).", "melt, quench and vibrations of the glass with PET-MAD, 6 runs (109 atoms): 1,598 to 2,166 s each on 4 vCPUs (AMD EPYC).", "r²SCAN relaxation of the glass in the DFT code, 6 runs (109 atoms): 165 to 963 s each on 16 vCPUs (AMD EPYC, Intel Xeon).", "levels of the glass in the DFT code, once with HSE06 and twice with dielectric-dependent PBE0, 6 runs (109 atoms): 217 to 630 s each on 16 vCPUs (AMD EPYC, Intel Xeon).", "melt and quench of the insulator on the channel with PET-MAD, 10 runs (284 atoms): 657 to 2,037 s each on 16 vCPUs (AMD EPYC, Intel Xeon).", "r²SCAN relaxation of the stack in the DFT code, 10 runs (380 atoms): 227 to 508 s each on 16 vCPUs (AMD EPYC, Intel Xeon)."]}